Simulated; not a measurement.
{"formula": "C11H11CdN3O8", "space_group": "P-1", "property": "refractive index and optical absorption", "method": {"name": "r²SCAN+rVV10 by independent particles, moved to HSE06's gap, without excitons, local fields, phonons or spin–orbit coupling", "program": "dft", "known_error": "In our tests on 54 crystals with direct gaps over 1.2 eV, it missed the refractive index measured below the gap by 3% on average, while Abbe numbers were about a quarter too high, and absorption near the edge was often only half the measured."}, "notes": ["Local fields would lower the index and the absorption most for light polarised perpendicular to its chains.", "The onsets share the error of HSE06's gap. In our tests on 150 semiconductors to which it gave 1 to 4 eV, HSE06 missed the measured gap by 0.3 eV on average, and was up to about 1 eV too narrow in ionic ones.", "Coordinates of k are in the reciprocal axes of the conventional cell.", "The remaining notes are on the crystal's structure and ground state.", "The gap in r²SCAN+rVV10 is typically 20 to 30% too narrow, by our tests."], "structure": {"cell": {"a": 8.944, "b": 9.408, "c": 9.417, "alpha": 115.02, "beta": 103.81, "gamma": 101.1}, "sites": [["Cd", "2i", 0.0336, 0.1915, 0.4623], ["C", "2i", 0.1176, 0.9138, 0.2826], ["C", "2i", 0.1411, 0.6769, 0.0425], ["C", "2i", 0.1487, 0.434, 0.7934], ["C", "2i", 0.1916, 0.7822, 0.215], ["C", "2i", 0.2083, 0.5524, 0.9783], ["C", "2i", 0.3153, 0.7686, 0.3255], ["C", "2i", 0.3008, 0.7562, 0.6918], ["C", "2i", 0.3287, 0.5348, 0.0881], ["C", "2i", 0.3408, 0.0186, 0.776], ["C", "2i", 0.3816, 0.6453, 0.2588], ["C", "2i", 0.4889, 0.0038, 0.8341], ["O", "2i", 0.0419, 0.4525, 0.6941], ["O", "2i", 0.0488, 0.9636, 0.1879], ["O", "2i", 0.1291, 0.9738, 0.4341], ["O", "2i", 0.1372, 0.3691, 0.3728], ["O", "2i", 0.2046, 0.3159, 0.743], ["O", "2i", 0.217, 0.1729, 0.1092], ["O", "2i", 0.4053, 0.2464, 0.4907], ["O", "2i", 0.4651, 0.5042, 0.6768], ["N", "2i", 0.2242, 0.8629, 0.6879], ["N", "2i", 0.4611, 0.8382, 0.7801], ["N", "2i", 0.5133, 0.6302, 0.3724], ["H", "2i", 0.0476, 0.6912, 0.9575], ["H", "2i", 0.0634, 0.4208, 0.3343], ["H", "2i", 0.1451, 0.1427, -0.0021], ["H", "2i", 0.1637, 0.0841, 0.1273], ["H", "2i", 0.177, 0.315, 0.2821], ["H", "2i", 0.2465, 0.6228, 0.6295], ["H", "2i", 0.3098, 0.1276, 0.7887], ["H", "2i", 0.3583, 0.8527, 0.4594], ["H", "2i", 0.381, 0.4378, 0.0411], ["H", "2i", 0.3914, 0.9054, 0.0887], ["H", "2i", 0.4495, 0.2104, 0.1964]], "relaxed_in": "r²SCAN+rVV10", "starting_structure": "a measured one from the Crystallography Open Database"}, "values": {"refractive_index_at_long_wavelengths": 1.76, "electronic_permittivity": 3.09, "refractive_index_at_589_nm": 1.81, "refractive_index_at_589_nm_by_polarisation": {"at 46° from a": 1.57, "at 45° from c": 1.89, "at 34° from b": 1.93}, "birefringence_at_long_wavelengths": 0.318, "birefringence_at_589_nm": 0.358, "abbe_number": 20, "onset_of_direct_absorption_at_1_per_μm_eV": 3.17, "onset_above_band_gap_eV": 0.05, "onset_of_direct_absorption_at_10_per_μm_eV": 4.33, "direct_absorption_at_589_nm_per_μm": 0, "efficiency_of_an_ideal_solar_cell_0.5_μm_thick_by_direct_absorption_percent": 1.4}, "ground_state": {"method": "r²SCAN+rVV10", "program": "dft", "energy_above_hull_meV_per_atom": 261, "magnetic_order": "none"}, "notes_on_the_results": {"notes": ["Every transition is moved up by 0.88 eV, which makes the least direct gap 3.17 eV, as in HSE06. The band gap in HSE06 is 3.12 eV, and without phonons nothing is absorbed between the two.", "The transition across r²SCAN+rVV10's least direct gap, at the zone-boundary point k = (0, 0.5, 0), is forbidden or nearly so: its Kane energy 2|p|²/m is under 0.01 eV. The first transition at that point whose mean Kane energy is 1 eV or more lies 2.37 eV higher.", "Some polarisation reaches 1 per μm at 3.17 eV, and each has done so by 3.82 eV. But they don't all reach it at once until 4.40 eV.", "Up to 10 eV, the mean ε₂, smoothed by 0.1 eV, has 5 peaks, of which the lowest in energy and the most prominent are 1.6 at 4.4 eV, 4.0 at 5.7 eV, 3.2 at 6.4 eV and 1.9 at 8.0 eV.", "Sunlight (AM1.5G) offers 1.3 mA/cm² above the band gap of 3.12 eV, of which a film 500 nm thick on a mirror, with no reflection at its front, absorbs 0.6. With only the radiative loss of a perfect absorber with that gap, a film's efficiency would be 1.4%.", "The remaining notes are on the crystal's structure and ground state.", "Its volume ends 7% smaller than in the measured structure from which it began. The calculation leaves out thermal and zero-point expansion."]}, "run_times": {"this_property": ["HSE06 single point with band energies (68 atoms, 18 k-points, bands at 8 k-points): 37 s on 32 vCPUs (AMD EPYC).", "r²SCAN+rVV10 single point with independent-particle optics (68 atoms, 36 k-points, 299 bands, k·p interpolation between the k-points): 55 s on 16 vCPUs (AMD EPYC).", "r²SCAN+rVV10 single point with independent-particle optics (68 atoms, 36 k-points, 1 k-point for the optics, 88 empty bands): 67 s on 16 vCPUs (AMD EPYC).", "Together these used 52 vCPU-minutes."]}}